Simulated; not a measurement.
{"formula": "Mg2RhZn3", "space_group": "R-3m", "property": "electric field gradients and quadrupole couplings", "method": {"name": "r²SCAN", "program": "dft", "known_error": "In our tests on 74 crystals, 83 quadrupole couplings of various elements lay typically 10% from the measured ones, and within 25% four times in five, though small ones can be far off."}, "notes": ["The gradients are for atoms at rest. Vzz is the tensor's principal value of largest size. A coupling is the size of eQVzz/h, for the isotope's tabulated quadrupole moment Q (Stone, IAEA, INDC(NDS)-0833, 2021)."], "caution": "Some of these results are doubtful; see the notes after them.", "values": {"sites": {"Mg": {"Vzz_1e21_V_per_m2": 0.99, "asymmetry": 0.0, "isotope": "25Mg", "quadrupole_coupling_size_MHz": 4.75, "highest_NQR_line_MHz": 1.43}, "Rh": {"Vzz_1e21_V_per_m2": -3.91, "asymmetry": 0.0}, "Zn": {"Vzz_1e21_V_per_m2": -8.82, "asymmetry": 0.13, "Vzz_axis": "towards a neighbouring Rh", "isotope": "67Zn", "quadrupole_coupling_size_MHz": 26.0, "highest_NQR_line_MHz": 7.78}}}, "structure": {"cell": {"a": 5.043, "c": 12.78}, "sites": [["Mg", "6c", 0, 0, 0.3688], ["Rh", "3a", 0, 0, 0], ["Zn", "9d", 0.5, 0, 0.5]], "relaxed_in": "r²SCAN", "starting_structure": "a calculated one from the Alexandria database"}, "ground_state": {"method": "r²SCAN", "program": "dft", "energy_above_hull_meV_per_atom": 0, "magnetic_order": "none"}, "notes_on_the_results": {"notes": ["Among the atoms of Zn, Vzz lies along 3 different directions.", "At Mg and Rh, a coarser mesh of k-points may change the gradient by up to a quarter, or by 0.04 × 10²¹ V/m² where it is small."]}, "run_times": {"this_property": ["r²SCAN single point with electric field gradients (6 atoms, 16×16×16 k-mesh): 9 s on 16 vCPUs (AMD EPYC).", "r²SCAN single point with electric field gradients (6 atoms, 2,000 k-points): 18 s on 4 vCPUs (AMD EPYC).", "Together these used 3.6 vCPU-minutes."]}}